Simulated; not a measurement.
{"formula": "Nb4VW3", "space_group": "Pmmm", "property": "Bader charges", "method": {"name": "r²SCAN, with Bader's analysis of the density", "program": "our DFT code", "known_error": "In our tests on over 100 crystals, our DFT code's and VASP's mean charges of an element differed by 0.01 e in the median, and by about 0.3 e at most, in perchlorates, where our DFT code's match a calculation with all the electrons."}, "notes": ["Sites are numbered by element in the order of the structure's list, and are given only where an element's atoms differ by 0.05 e or more.", "A Bader charge is not an oxidation state: in a salt it's usually smaller, and in an alloy it also counts how the atoms share the space.", "Our own script averages the atoms' charges, and gives any maximum of the density on a bond between two like atoms of a non-metal or metalloid to those atoms.", "Electrons between the atoms, as in an electride, count as an atom's unless the density has a maximum there.", "The values leave out spin–orbit coupling.", "The remaining notes are on the crystal's structure and ground state.", "A non-collinear magnetic order, of which none was calculated, may be lower.", "r²SCAN can give a metal moments that are too large, or that the real one lacks, and can choose the wrong order."], "caution": "The crystal's structure or ground state is in some doubt; see the notes after the results.", "values": {"mean_charges_e": {"Nb": 0.53, "V": 0.34, "W": -0.82}, "charges_of_unlike_sites_e": {"Nb1": 0.35, "Nb2": 0.7, "Nb3": 0.54, "W1": -0.7, "W2": -0.88}, "mean_basin_volumes_Å3": {"Nb": 15.2, "V": 13.2, "W": 19.9}}, "structure": {"cell": {"a": 3.224, "b": 4.553, "c": 9.104}, "sites": [["Nb", "1a", 0, 0, 0], ["Nb", "1c", 0, 0, 0.5], ["Nb", "2r", 0, 0.5, 0.25], ["V", "1f", 0.5, 0.5, 0], ["W", "1h", 0.5, 0.5, 0.5], ["W", "2s", 0.5, 0, 0.2465]], "relaxed_in": "r²SCAN", "starting_structure": "a calculated one from the Alexandria database"}, "ground_state": {"method": "r²SCAN", "program": "our DFT code", "energy_above_hull_meV_per_atom": 45, "magnetic_order": "antiferromagnetic", "kind_of_order_is_decided_in_this_method": false}, "notes_on_the_results": {"notes": ["The remaining notes are on the crystal's structure and ground state.", "The magnetic order is undecided, since the lowest states are too close to rank with confidence."]}, "run_times": {"this_property": ["Our DFT code, r²SCAN single point with Bader charges (16 atoms, 320 k-points, spin-polarised): 34 s on 16 vCPUs (AMD EPYC)."]}}